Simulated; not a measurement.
{"formula": "Cu2Te2O5Br2", "space_group": "P-4", "property": "relaxed structure and formation energy", "method": {"name": "r²SCAN", "program": "our DFT code", "known_error": "On oxides and halides in our tests, it missed measured formation enthalpies by 0.07 eV per atom and volumes by 1% on average. Its competing phases and elements may have used any of our builds. Put on one zero, their energies agreed within 0.13 meV per atom in nine of ten, but about one magnetic run in fifty ended in another state."}, "notes": ["A learned potential took the relaxation's first steps, and DFT finished it. No distortion of lower symmetry was looked for, except any that an order of spins or orbitals brings, so the crystal may be unstable against one.", "The values with spin–orbit coupling rest on a further run, with no atom moved and the spins started along c. All the others leave it out. In our tests on six compounds, our DFT code and VASP differed by 0.01 eV per atom on average in the coupling's effect on the formation energy.", "The hull is built from a list of measured and predicted phases of these elements, in the same method. Most of those were relaxed by a learned potential and then loosely by DFT, which in a few left the potential's cell as it was.", "In our tests the cohesive energies of 22 transition metals missed by 0.4 eV per atom on average, and a compound carries its elements' errors in proportion.", "A label such as O1 counts that element's sites, in the structure's order.", "The formation energy is relative to fcc Cu, trigonal Te, solid Br₂ and O₂ molecules.", "Our list of phases has no other structure of this formula, so none was compared.", "r²SCAN binds monovalent Cu in oxides too weakly against divalent Cu and the metal, by about 0.1 eV for each Cu atom in our test against measurement. So it makes Cu₂O unstable against CuO and Cu, though the real one is stable. r²SCAN binds monovalent Cu in halides too weakly against divalent Cu and the metal, by 0.3 to 0.5 eV for each Cu atom in our tests against measurement. So it makes the real CuCl, CuBr and CuI unstable, and halides with less Cu too stable.", "Its gap is called direct or indirect in the zone of the magnetic cell, which is twice as large as the crystal's primitive cell and folds its bands.", "r²SCAN can choose the wrong magnetic order, or give one to a crystal that really has none."], "caution": "Some of these results are doubtful; see the notes after them.", "structure": {"cell": {"a": 7.913, "c": 6.365}, "sites": [["Cu", "4h", 0.0329, 0.2205, 0.1522], ["Te", "4h", 0.1352, 0.3181, 0.6345], ["Br", "4h", 0.2613, 0.4145, 0.1806], ["O", "2g", 0, 0.5, 0.7517], ["O", "4h", 0.0334, 0.7456, 0.441], ["O", "4h", 0.065, 0.1688, 0.8557]], "relaxed_in": "r²SCAN", "before_relaxation": {"source": "a measured one from the Crystallography Open Database", "space_group": "P-4", "cell": {"a": 7.835, "c": 6.378}, "sites": [["Cu", "4h", 0.0383, 0.2228, 0.1555], ["Te", "4h", 0.1379, 0.321, 0.6385], ["Br", "4h", 0.2698, 0.4169, 0.1842], ["O", "2g", 0, 0.5, 0.7611], ["O", "4h", 0.0316, 0.741, 0.4442], ["O", "4h", 0.0704, 0.1683, 0.8575]]}}, "values": {"formation_energy_eV_per_atom": -0.853, "energy_above_hull_meV_per_atom": 0, "cohesive_energy_eV_per_atom": 3.51, "band_gap_eV": 1.26, "gap_is_direct": false, "least_direct_gap_eV": 1.3, "density_g_per_cm3": 5.18, "volume_Å3_per_atom": 18.12, "magnetic_order": "antiferromagnetic", "kind_of_order_is_decided_in_this_method": true, "net_moment_μB_per_formula_unit": 0.0, "formation_energy_with_spin_orbit_eV_per_atom": -0.842, "band_gap_with_spin_orbit_eV": 1.24, "dimensions_of_bonding": 3, "is_polar": false, "nearest_neighbours_Å": {"Te–O": 1.88, "Cu–O": 1.93, "Cu–Br": 2.38}, "neighbours": {"Cu": "4 O (3 at 1.93 to 2.02 and 1 at 2.50 Å) and 1 Br at 2.38 Å [distorted CuO₄Br square pyramid]", "Te": "4 O (3 at 1.88 to 1.94 and 1 at 2.49 Å) [TeO₃ trigonal pyramid]", "Br": "1 Cu at 2.38 Å", "O1": "2 Te at 1.94 Å (135° apart)", "O2": "2 Te at 1.88 and 2.49 Å and 1 Cu at 1.93 Å", "O3": "1 Te at 1.92 Å and 3 Cu (1 at 1.95, 1 at 2.02 and 1 at 2.50 Å)"}, "shortest_distances_of_other_pairs_Å": {"Cu–Cu": 3.16}, "lowest_mixture_of_other_formulas": [{"formula": "Cu3(TeO3)2Br2", "space_group": "C2/m", "share_of_atoms": 0.675, "formation_energy_eV_per_atom": -0.841, "structure_is_from": "the Materials Project"}, {"formula": "Te6O11Br2", "space_group": "Cmcm", "share_of_atoms": 0.247, "formation_energy_eV_per_atom": -0.986, "structure_is_from": "the Materials Project"}, {"formula": "CuBr2", "space_group": "C2/m", "share_of_atoms": 0.078, "formation_energy_eV_per_atom": -0.443, "structure_is_from": "the Materials Project"}], "energy_above_that_mixture_meV_per_atom": -7}, "measured": ["Measured at an unlisted temperature: a = 7.835 Å and c = 6.378 Å (Johnsson et al., Chemistry of Materials 12, 2853, 2000; COD 4002251). The relaxed volume is 1.8% larger. In the measured cell, the relaxed fractional coordinates put every atom within 0.08 Å of its measured place.", "Measured: volume 17.80 Å³/atom (diffraction)."], "notes_on_the_results": {"notes": ["Through its 1 Br and 4 O, Cu shares edges with 3 Cu and 1 Te, and corners with 3 Te. Through its 4 O, Te shares an edge with 1 Cu, and corners with 3 Cu and 3 Te (Te–O–Te 135 to 150°).", "The relaxed crystal is itself among the listed phases, one from the Materials Project, and the Materials Project or the COD lists a sample in its space group.", "Without a U, the gap in r²SCAN of a compound with moments on an open d shell can be several times too narrow."]}, "run_times": {"relaxation_and_ground_state": ["The learned potential PET-MAD, first guess at the structure, which DFT may not use (22 atoms): 12 s on 4 vCPUs (AMD EPYC).", "Our DFT code, r²SCAN single point, 6 runs (22 atoms): from 16 s (24 k-points, light settings) to 38 s (24 k-points, spin-polarised, light settings) on 4 vCPUs (AMD EPYC), summing to 2.9 min.", "Our DFT code, r²SCAN single point, 15 runs (spin-polarised): from 13 s (22 atoms, 24 k-points, light settings) to 72 s (22 atoms, 128 k-points) on 16 vCPUs (AMD EPYC), summing to 6.6 min.", "Our DFT code, r²SCAN relaxation (22 atoms, 48 k-points, spin-polarised, 7 steps): 33 s on 16 vCPUs (AMD EPYC).", "Our DFT code, r²SCAN single point with band energies, 4 runs (44 atoms, spin-polarised): from 43 s (8 k-points, bands at 13 k-points) to 2.5 min (64 k-points, bands at 15 k-points) on 16 vCPUs (AMD EPYC), summing to 7.7 min.", "Our DFT code, r²SCAN+SOC single point with band energies (44 atoms, 8 k-points, bands at 13 k-points): 17 min on 16 vCPUs (AMD EPYC).", "Together these used 8.6 vCPU-hours."]}}